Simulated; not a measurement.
{"formula": "Sr4GaRuO8", "space_group": "Cmmm", "property": "dielectric response", "method": {"name": "r²SCAN finite displacements for the vibrations and the Born charges, by forces and Berry phases, and HSE06 perturbation theory for the electronic permittivity, at 0 K, in its magnetic order and averaged over that order's domains", "program": "dft", "known_error": "In our tests of this method on magnetic insulators in which HSE06 gave a value, most of them with a U, the electronic permittivity was typically 5% from the measured one (12 crystals, whose mean errors reached 10%), and the static one typically 7% (15, many measured at room temperature, whose mean errors reached 21%), but no tested crystal had a moment on a 4d or 5d metal."}, "notes": ["Perturbation theory here doesn't take r²SCAN with spin, so the electronic permittivity is HSE06's, on the same structure.", "The indices and the reflectance, at normal incidence, hold well below the gap and above the vibrations, and the polarisability is by Clausius and Mossotti's relation. A single permittivity is a mean over directions, and the single index and the reflectance follow from the mean electronic permittivity. The principal indices are listed lowest first, and the birefringence is their spread.", "Tensors have x along a and y in the plane of a and b, and a Born tensor is that of the atom at its site's listed position, with a row for each direction of the field. An element's sites are numbered in the structure's order.", "The listed frequencies are harmonic, at Γ and transverse, with each degenerate set given once. Stability away from Γ wasn't calculated.", "The remaining notes are on the crystal's structure and ground state.", "r²SCAN can choose the wrong magnetic order, or give one to a crystal that really has none."], "caution": "Some of these results are doubtful; see the notes after them.", "values": {"static_permittivity": 19.9, "electronic_permittivity": 4.39, "ionic_permittivity": 15.5, "refractive_index": 2.1, "principal_refractive_indices": [2.051, 2.115, 2.122], "birefringence": 0.072, "reflectance_below_the_gap": 0.125, "electronic_polarisability_Å3_per_formula_unit": 24.1, "static_permittivity_tensor": [[24.0, 0, 0], [0, 12.2, 0], [0, 0, 23.5]], "electronic_permittivity_tensor": [[4.5, 0, 0], [0, 4.21, 0], [0, 0, 4.48]], "born_charges_e": [{"site": "Sr1", "mean": 2.43, "tensor": [[2.04, 0, 0], [0, 2.6, 0], [0, 0, 2.65]]}, {"site": "Sr2", "mean": 2.54, "tensor": [[2.73, 0, 0], [0, 2.82, 0], [0, 0, 2.07]]}, {"site": "Ga", "mean": 4.29, "tensor": [[4.99, 0, 0], [0, 2.88, 0], [0, 0, 5.02]]}, {"site": "Ru", "mean": 5.67, "tensor": [[6.03, 0, 0], [0, 5.08, 0], [0, 0, 5.9]]}, {"site": "O1", "mean": -2.52, "tensor": [[-2.44, 0, 0], [0, -2.73, 0], [0, 0, -2.41]]}, {"site": "O2", "mean": -2.37, "tensor": [[-1.63, 0, 0], [0, -3.83, 0], [0, 0, -1.66]]}, {"site": "O3", "mean": -2.53, "tensor": [[-3.1, 0, -1.33], [0, -1.43, 0], [-1.33, 0, -3.06]]}], "infrared_active_frequencies_cm-1": [113, 129, 142, 146, 149, 200, 226, 234, 239, 241, 250, 282, 294, 376, 377, 384, 495, 503, 638, 639], "permittivity_that_each_adds": [0.3, 1.31, 0.0, 2.38, 1.45, 0.99, 0.21, 0.02, 2.48, 2.38, 0.01, 0.64, 0.74, 1.03, 0.12, 0.07, 0.6, 0.04, 0.37, 0.36], "other_optical_frequencies_cm-1": [82, 102, 117, 118, 129, 148, 172, 203, 206, 265, 266, 305, 377, 386, 421, 468, 573, 600, 788], "highest_polar_longitudinal_frequency_cm-1": 750}, "structure": {"cell": {"a": 5.528, "b": 12.47, "c": 5.527}, "sites": [["Sr", "4i", 0, 0.3541, 0], ["Sr", "4j", 0, 0.1432, 0.5], ["Ga", "2a", 0, 0, 0], ["Ru", "2c", 0.5, 0, 0.5], ["O", "4i", 0, 0.1575, 0], ["O", "4j", 0, 0.3404, 0.5], ["O", "8o", 0.2532, 0, 0.254]], "relaxed_in": "r²SCAN", "starting_structure": "a guess, made by putting other elements into another crystal's structure, and relaxing or resizing it with learned potentials"}, "ground_state": {"method": "r²SCAN", "program": "dft", "energy_above_hull_meV_per_atom": 0, "magnetic_order": "antiferromagnetic"}, "notes_on_the_results": {"notes": ["Of the 15.5 that the ions add to the mean permittivity, 2.48 comes from the vibration at 239 cm⁻¹ (kinetic energy 52% Ga and 46% O), 2.38 from that at 241 cm⁻¹ (52% O and 43% Ga) and 2.38 from that at 146 cm⁻¹ (48% Sr, 25% O, 15% Ga and 12% Ru). The lowest vibration that adds 0.1 or more is at 113 cm⁻¹ (92% Sr), and adds 0.30. The polar vibrations' mean frequency, weighted by what each adds and taken over inverse squares, is 191 cm⁻¹.", "The lowest optical vibration's kinetic energy is 54% O and 46% Sr, and the highest one's 100% O.", "Where the gap without exact exchange is narrow or closed, as it is here, HSE06's electronic permittivity can be far off.", "The structure's symmetry forbids piezoelectricity.", "For comparison, the crystal was relaxed again and calculated wholly in PBEsol, with a U of 3.5 eV on Ru. Its volume there is 1.4% smaller. Its gap on the k-mesh is then 1.38 eV. That gives a mean electronic permittivity of 5.39 and a static one of 22.3, with the lowest vibration at 57 cm⁻¹. That relaxation, and any run in PBEsol with phonons or Berry phases, count in this record's times, but not in its values.", "The remaining notes are on the crystal's structure and ground state.", "Without a U, the gap in r²SCAN of a compound with moments on an open d shell can be several times too narrow.", "The ground state leaves out spin–orbit coupling, which is strong on Ru, and can change or remove the moments, and with them the order and any gap."]}, "run_times": {"this_property": ["r²SCAN finite-difference Γ-point phonons with their ground state (28 atoms, 36 k-points, spin-polarised): 9.6 min on 16 vCPUs (Intel Xeon).", "r²SCAN single point with Berry-phase polarisation, 27 runs (28 atoms, 80 k-points, spin-polarised): 12 to 64 s each on 16 vCPUs (AMD EPYC), summing to 19 min.", "HSE06 single point (28 atoms, 12 k-points, spin-polarised): 25 s on 16 vCPUs (AMD EPYC).", "HSE06 DFPT permittivity and Born charges with their ground state (28 atoms, 12 k-points, further k-points of its own for the field's response, spin-polarised): 4.2 min on 32 vCPUs (AMD EPYC).", "PBEsol+U single point (28 atoms, 24 k-points, spin-polarised): 18 s on 4 vCPUs (AMD EPYC).", "PBEsol+U single point (28 atoms, 120 k-points, spin-polarised): 16 s on 16 vCPUs (AMD EPYC).", "PBEsol+U relaxation (28 atoms, 24 k-points, spin-polarised, 5 steps): 12 s on 16 vCPUs (AMD EPYC).", "PBEsol+U single point with band energies, 3 runs (28 atoms, 120 k-points, spin-polarised): from 23 s (bands at 15 k-points) to 37 s (bands at 63 k-points) on 16 vCPUs (AMD EPYC), summing to 87 s.", "PBEsol+U DFPT Γ-point phonons, permittivity and Born charges with their ground state (28 atoms, 36 k-points, further k-points of its own for the field's response, spin-polarised): 2.8 min on 16 vCPUs (AMD EPYC).", "Together these used 11 vCPU-hours."]}}